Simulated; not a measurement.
{"formula": "HfTa5Mo4", "space_group": "P4/mmm", "property": "orbital make-up of the electronic states", "method": {"name": "r²SCAN, with Löwdin's projections of the states", "program": "our DFT code", "known_error": "In our tests on 61 crystals, our DFT code and VASP agreed within 0.05 eV on a centre and 1 point on a share nine times in ten, but another choice of orbitals often changes a share by 10 to 60% of itself, and typically moves a centre by 0.1 eV, or by 0.3 for an early metal's d and 0.7 for a metal's p."}, "notes": ["Our DFT code projects the states on free atoms' orbitals, made orthogonal by Löwdin's method, and our own script averages over energy, so counts and shares are approximate.", "A shell's centre is the mean energy of the middle 80% of its filled states, over all its element's atoms, and its marks are the means around their 10% and 90% points. Its count includes its share of the bonds, so a formally empty shell has one too.", "Energies are from the Fermi level, and states are counted down to −17 eV. A shell may have gaps between its marks, so its centre is a mean and needn't be a level. Weight in a distant band can pull a mark far out, and the centre too.", "Densities of states are of both spins, and are converged to about 5%, except beside narrow peaks and in dips. Those at the Fermi level are averaged over about 0.1 eV, so beside a steep edge they take in its tail.", "The rest of the states lies in shells that aren't named, such as most elements' outer s, or in no orbital, as between the atoms. Most metals' empty p shells aren't projected on, so their neighbours' counts and shares take in part of that weight.", "These states are calculated without spin–orbit coupling, which would split Hf 5d and Ta 5d."], "values": {"filled_shells": {"Hf 5d": {"electrons_per_atom": 3.1, "centre_eV": -1.58, "lower_mark_eV": -3.8, "upper_mark_eV": -0.3}, "Ta 5d": {"electrons_per_atom": 3.9, "centre_eV": -1.99, "lower_mark_eV": -3.9, "upper_mark_eV": -0.5}, "Mo 4d": {"electrons_per_atom": 5.4, "centre_eV": -2.01, "lower_mark_eV": -3.9, "upper_mark_eV": -0.5}}, "states_at_the_fermi_level_per_eV_per_atom": 0.91, "mean_states_per_eV_per_atom_in_ranges_from_the_fermi_level": {"−1.5 to 0 eV": 1.28, "−0.3 to 0 eV": 0.99, "0 to 0.3 eV": 0.82, "0 to 1.5 eV": 0.47}, "shares_at_the_fermi_level_percent": {"Ta 5d": 39, "Mo 4d": 32, "Hf 5d": 12, "the rest": 17}, "states_at_the_fermi_level_per_eV_per_atom_of_its_element": {"Hf 5d": 1.06, "Ta 5d": 0.71, "Mo 4d": 0.73}}, "structure": {"cell": {"a": 3.237, "c": 16.526}, "sites": [["Hf", "1a", 0, 0, 0], ["Ta", "1d", 0.5, 0.5, 0.5], ["Ta", "2h", 0.5, 0.5, 0.1174], ["Ta", "2h", 0.5, 0.5, 0.3068], ["Mo", "2g", 0, 0, 0.2078], ["Mo", "2g", 0, 0, 0.4034]], "relaxed_in": "r²SCAN", "starting_structure": "a calculated one from the Alexandria database"}, "ground_state": {"method": "r²SCAN", "program": "our DFT code", "energy_above_hull_meV_per_atom": 41, "magnetic_order": "none"}, "notes_on_the_results": {"notes": ["Within 1.5 eV of the Fermi level the density of states, per eV and atom and averaged over about 0.1 eV, is highest (1.61) at −0.75 eV. It stays above half of that from −2.33 to +0.18 eV, which reaches beyond those 1.5 eV. Within 1.5 eV of the Fermi level it is lowest (0.29) at +0.85 eV."]}, "run_times": {"this_property": ["Our DFT code, r²SCAN single point with density of states (10 atoms, 363 k-points, 1,600-point k-mesh for the density of states): 18 s on 16 vCPUs (AMD EPYC)."]}}